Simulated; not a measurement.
{"fragment": "SiHCH3", "formula": "SiCH4", "face": "CoSi₂(111)", "about": "Part of a network of reactions for the thermal atomic layer deposition of CoSi2 on itself. The slab was cut from the crystal at rev-vdW-DF2's lattice (a = 5.349 Å), and is 10.7 Å thick, with its lowest 50% of atoms held and Si outermost. In rev-vdW-DF2 it had the lowest surface energy of 18 endings of 9 low-index faces that aren't polar, each in its smallest cell, at chemical potentials midway between those of the film's equilibria with its two neighbouring solids. In rev-vdW-DF2's tests of this slab with Cl, CO and an adatom, a finer k-mesh than the energies' moved an energy of adsorption by up to 0.02 eV (1.6%), a wider cell (where the site was the same) by 0.01 eV (1.2%), and more held layers by 0.09 eV (7.5%), where the percentages are of those energies' mean size.", "method": "Plane-wave PAW DFT. rev-vdW-DF2 made the structures and vibrations, from starts that learned potentials proposed, and r²SCAN+rVV10, optB88-vdW and RPBE are single points on those structures. optB88-vdW is close kin to rev-vdW-DF2, so their agreement shows little, and RPBE has no dispersion, so it binds large fragments too weakly. A star marks what is adsorbed. Each fragment is alone in its cell on a clean face, where a film that grows is crowded and rough. Energies are electronic, with no zero-point energy unless they say so. The slab is Co36Si72, with its lowest 54 atoms held, in a cell of 1.12 nm² by 27.5 Å, with a dipole correction. Its k-mesh is 2×2 shifted for structures and 3×3 shifted for energies, which are extrapolated from a Gaussian smearing of 0.2 eV. Each energy had a search for lower electronic states. rev-vdW-DF2's also tested for a magnet, and the other methods have spin only where it found one. Free molecules and solids were relaxed in rev-vdW-DF2 too, in cells and meshes of their own, and each method has one cutoff for them and the slab. Atoms count as bonded within 1.22 times the sum of their covalent radii plus 0.1 Å, and hollows of different stacking aren't told apart. Wavenumbers are with the slab held still, so by the reduced mass the stretch of a bond to one of its atoms is too low, by up to about half where that atom is much the lighter.", "search": "The learned potential PET-MAD relaxed 40 starts, which were made by docking it at random sites. It then tried 16 changes to the lowest. Another learned potential relaxed 96 more starts. DFT relaxed 3 of the proposed structures.", "known_errors": ["Against 9 binding energies of H, O and small molecules on Ru, Rh and Ir, derived from measurements, the mean absolute error was 0.33 eV (29% of the mean size) in rev-vdW-DF2, 0.49 (43%) in r²SCAN+rVV10, 0.33 (29%) in optB88-vdW and 0.29 (25%) in RPBE. In rev-vdW-DF2, all of them were too strong. RPBE's error is mostly that of NH₃ and two alkanes, which it binds too weakly or not at all. In rev-vdW-DF2, 7 differences between them of over 0.2 eV (0.61 on average) were 25% off, and 100% had the right sign. So rev-vdW-DF2 missed our pass mark (0.2 eV and 25%, with differences under 50% off and 85% right in sign). Trends between faces are barely tested. No measured case had a halogen, a precursor or a large ligand, or was on Mo or a compound.", "A random 75 early fragments were searched again, about three times as hard and from another seed. In rev-vdW-DF2 that found a state over 0.1 eV lower (3% of a mean formation energy) in 6 of them, by at most 0.8 eV. The larger ones among them had had about 50 to 65 starts on PET-MAD, where later ones have 112."], "formation_energy_eV": {"reaction": "CH4(g) + SiH4(g) → SiHCH3* + 2 H2(g)", "rev-vdW-DF2": -0.66, "r²SCAN+rVV10": -0.84, "optB88-vdW": -0.57, "RPBE": -0.11, "range": "0.73 eV, 134% of their mean size (0.27 eV without RPBE)", "signs": "agree"}, "in_rev-vdW-DF2": {"bonded": "Si to 1 Co and 2 Si", "bonds_to_the_slab_Å": {"Si5–Co(s)": [2.29], "Si5–Si(s)": [2.4, 2.72]}, "own_bonds_Å": {"C1–H2": 1.1, "C1–H3": 1.1, "C1–H4": 1.1, "C1–Si5": 1.88, "Si5–H6": 1.5}, "bader_charge_e": 0.22, "bader_charges_e": {"C1": -0.73, "H2": 0.03, "H3": 0.03, "H4": 0.03, "Si5": 1.5, "H6": -0.64}, "work_function_eV": {"clean": 5.15, "with_it": 4.7}, "d_band_centre_of_the_bonded_atoms_when_clean_eV": -1.26, "largest_move_of_a_slab_atom_Å": 0.1, "wavenumbers_cm-1": "58 85 128 177 190 288 481 662 696 728 861 1228 1395 1396 2102 2935 3010 3028", "structure_Å": "C1 0.00 0.00 3.03; H2 0.36 -1.01 2.76; H3 0.88 0.62 3.28; H4 -0.64 -0.07 3.92; Si5 -0.94 0.78 1.60; H6 -1.92 1.78 2.14; Co(s) -0.28 0.69 -0.58; Si(s) -2.26 -0.48 0.05; Si(s) -0.29 2.90 0.03"}, "run_times": ["a search for a fragment's poses with the learned potential PET-MAD (114 atoms): 366 s on 16 vCPUs (AMD EPYC).", "relaxations with a learned potential, and not DFT (114 atoms): 14 s on one shared H100.", "rev-vdW-DF2 relaxation of a slab, 4 runs (108 to 114 atoms): 32 to 166 s each on 16 vCPUs (AMD EPYC).", "rev-vdW-DF2 single point on a slab, with a search for lower electronic states, 3 runs (108 to 114 atoms): 19 to 417 s each on 16 vCPUs (AMD EPYC).", "r²SCAN+rVV10 single point on a slab, with a search for lower electronic states, 2 runs (108 to 114 atoms): 115 to 252 s each on 16 vCPUs (AMD EPYC).", "optB88-vdW single point on a slab, with a search for lower electronic states, 2 runs (108 to 114 atoms): 45 to 60 s each on 16 vCPUs (AMD EPYC).", "RPBE single point on a slab, with a search for lower electronic states, 2 runs (108 to 114 atoms): 34 to 69 s each on 16 vCPUs (AMD EPYC).", "rev-vdW-DF2 force constants of an adsorbate by finite differences in the DFT code (114 atoms): 722 s on 16 vCPUs (AMD EPYC)."]}